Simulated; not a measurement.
{"formula": "CdZnO2", "space_group": "Pna2_1", "property": "point defect", "of": {"defect": "Li on Zn's site"}, "method": {"name": "HSE06 supercell at one k-point, with the atoms held where r²SCAN left them after a search in PBEsol, and corrected for its size", "program": "VASP 6.6.1, with our DFT code for the band gap and the permittivities, and pydefect 0.10.1 for the correction"}, "notes": ["This Li has no valence electron left to give once the defect's charge is −1, so at +1 the further holes are on the host's atoms. Only the nearest neighbours are listed, so longer bonds may be left out.", "The remaining notes are on the crystal's structure and ground state.", "The gap of an oxide of Zn, Cd, In or tetravalent Sn in r²SCAN is often half the real one."], "caution": "Some of these results are doubtful; see the notes after them.", "values": {"host_band_gap_eV": 1.6, "stable_charges": [1, -1], "transition_levels": [{"charges": "+1/-1", "above_valence_band_eV": 0.28, "below_conduction_band_eV": 1.33}]}, "structure": {"cell": {"a": 5.896, "b": 6.891, "c": 5.452}, "sites": [["Cd", "4a", 0.0898, 0.1229, 0], ["Zn", "4a", 0.0765, 0.6266, 0.0028], ["O", "4a", 0.0614, 0.6076, 0.3634], ["O", "4a", 0.1004, 0.1423, 0.4069]], "relaxed_in": "r²SCAN", "starting_structure": "a calculated one from the Alexandria database"}, "ground_state": {"method": "r²SCAN", "program": "our DFT code", "energy_above_hull_meV_per_atom": 41, "magnetic_order": "none"}, "notes_on_the_results": {"notes": ["Charges from +1 to −1 were calculated, in a supercell of 64 atoms whose images lie 10.6 Å apart. There, at one mean-value k-point, away from Γ, VASP relaxed ten defect structures with PBEsol, and then, with r²SCAN, the best at each charge that the defect held. A relaxation stops, often at its first step in the second functional, once it is predicted to gain under 4 meV more in the first or 8 meV in the second, and that gain is counted. One that runs out of steps may have up to 50 meV left. The size correction (after Kumagai and Oba) uses a static permittivity of 10.1 to 11.1 by axis, from our DFT code's perturbation theory with r²SCAN. That functional gives this crystal a direct gap of only 0.48 eV, so the permittivity is a rough one, from a coarse k-mesh that avoids the points of high symmetry.", "VASP then ran HSE06 on three of the defect's structures and on the perfect cell, with the atoms held. Those are the states that were stable in r²SCAN or might become so, and the hybrid hasn't tested any other charge. The valence-band top is the perfect cell's highest level, moved by r²SCAN's step from its k-point to the true top, and the gap of 1.6 eV is HSE06's by our DFT code.", "As the Fermi level rises through the gap, the defect's charge goes from +1 to −1. (+1/−1) lies 0.28 eV above the valence-band top and 1.33 eV below the conduction-band bottom. It takes more than one electron at once (negative U), and there the charge 0 lies 0.11 eV higher.", "Counting from the valence-band top, the study from r²SCAN's energies, in the same gap, has (+1/−1) at 0.20 eV.", "At a charge of −1, it has 4 O at 1.94 to 1.99 Å, where Zn had 4 O at 1.97 Å. At a charge of +1, it has 4 O at 1.84 to 2.04 Å, where Zn had 4 O at 1.97 Å, and lies 0.4 Å off the site, and one O atom has moved 1.2 Å off its site, and two O have formed a bond of 1.54 Å.", "At a charge of +1, HSE06 leaves a force of 1.1 eV/Å, net of any in the perfect cell, on an atom, so that state might gain up to some tenths of an eV by relaxing.", "The remaining notes are on the crystal's structure and ground state.", "Learned potentials relaxed some other structures of this formula and put them higher, and DFT didn't calculate them, so one may still be lower."], "on_the_method": {"known_error": "Only two deep acceptors' levels were checked, which were 0.06 and 0.13 eV deeper than measured."}}, "run_times": {"this_property": ["Our DFT code, r²SCAN single point (16 atoms, 48 k-points): 11 s on 4 vCPUs (AMD EPYC).", "Our DFT code, HSE06 single point (16 atoms, 90 k-points): 1.8 min on 16 vCPUs (AMD EPYC).", "Our DFT code, r²SCAN single point with band energies (16 atoms, 108 k-points, bands at 4 k-points): 20 s on 4 vCPUs (AMD EPYC).", "Our DFT code, r²SCAN DFPT permittivity and Born charges with their ground state (16 atoms, 32 k-points): 2.6 min on 16 vCPUs (AMD EPYC).", "Our DFT code, r²SCAN DFPT Γ-point phonons with their ground state (16 atoms, 32 k-points): 14 min on 16 vCPUs (AMD EPYC).", "pydefect, finite-size charge corrections, 14 runs: 2 to 3 s each on 4 vCPUs, summing to 31 s.", "Its runs, timed or not, include those on the perfect crystal, and the semilocal search for the defect's structures."]}}